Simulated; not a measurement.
{"formula": "AgCuIn2Te4", "space_group": "I-4", "property": "electronic permittivity and Born charges", "method": {"name": "HSE06 perturbation theory, with the ions held, on the structure from r²SCAN+rVV10", "program": "dft", "known_error": "In our tests of HSE06 on 19 crystals without moments, the electronic permittivity was typically 2% from the measured one, and at worst 35% too low."}, "notes": ["The structure's stability wasn't tested in HSE06.", "The remaining notes are on the crystal's structure and ground state.", "The ground state's two gaps alone don't show whether spin–orbit coupling has inverted the bands.", "r²SCAN+rVV10 puts Cu's and Ag's filled d levels too high, so such a compound's gap is typically 0.6 to 1.1 eV too narrow, and can close.", "With spin–orbit coupling a gap in r²SCAN+rVV10 is usually too narrow, unless the bands are inverted, so it needn't be nearer the real one than the gap without."], "caution": "Some of these results are doubtful; see the notes after them.", "structure": {"cell": {"a": 6.317, "c": 12.662}, "sites": [["Ag", "2a", 0, 0, 0], ["Cu", "2c", 0, 0.5, 0.25], ["In", "2b", 0, 0, 0.5], ["In", "2d", 0, 0.5, 0.75], ["Te", "8g", 0.2303, 0.2637, 0.1309]], "relaxed_in": "r²SCAN+rVV10", "starting_structure": "a calculated one from the Materials Project"}, "values": {"electronic_permittivity": null, "refractive_index": null, "principal_refractive_indices": null, "birefringence": null, "reflectance_below_the_gap": null, "electronic_polarisability_Å3_per_formula_unit": null, "electronic_permittivity_tensor": null, "born_charges_e": null}, "ground_state": {"method": "r²SCAN+rVV10", "program": "dft", "energy_above_hull_meV_per_atom": 3, "magnetic_order": "none"}, "notes_on_the_results": {"notes": ["The numbers that follow are only as calculated, and are too unsure to count as results. The response to a field didn't converge with the k-points of our usual mesh, and no finer one was run.", "Electronic permittivity ε∞, with the ions held: 8.38 in the plane of a and b and 8.34 along c, with a mean of 8.37. Well below the gap and above the vibrations, the mean gives a refractive index of 2.893, and the birefringence is 0.008, with the lower index for a field along c.", "Born charges in e, as means over directions: Ag +1.09, Cu +0.93, In1 +2.77 (principal values +2.58, +2.58 and +3.14), In2 +2.79, Te −1.89 (principal values −2.50, −1.66 and −1.52).", "Where the gap without exact exchange is narrow or closed, as it is here, HSE06's electronic permittivity can be far off.", "Spin–orbit coupling may invert the bands, and these values, which leave it out, could then be far off."]}, "run_times": {"this_property": ["HSE06 single point (8 atoms, 32 k-points): 2.1 min on 16 vCPUs (Intel Xeon).", "HSE06 DFPT permittivity and Born charges with their ground state (8 atoms, 32 k-points): 8.1 min on 16 vCPUs (AMD EPYC).", "Together these used 2.7 vCPU-hours."]}}